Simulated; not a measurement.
{"formula": "Mg2PN3", "space_group": "Cmc2_1", "property": "surface energy and band edges", "of": {"face": "(1 0 0)", "termination": "Mg, with N at 0.22 Å beneath it as cut"}, "method": {"name": "r²SCAN on a slab, with HSE06 for the band edges that are marked so", "program": "dft", "known_error": "In our tests on ten faces, ionisation energies were on average 0.4 eV off in HSE06 and 0.8 in r²SCAN, and up to 1.1 and 1.7 too low (MgO), and seven faces' affinities 0.3 and 0.4 eV off on average, and up to 0.9 and 1.2; the surface energy is untested."}, "notes": ["The band edges are the crystal's own, and leave out the face's states in the gap.", "The cut breaks 15.0 Mg–N (2.07 Å) bonds per nm², for the two new faces together.", "The slab is bare and stoichiometric. A learned potential (PET-OMat) chose its cut and starting positions, from which r²SCAN relaxed it, with its middle held. A reconstruction may have been missed.", "The remaining notes are on the crystal's structure and ground state.", "The gap in r²SCAN is typically 20 to 30% too narrow, by our tests."], "values": {"surface_energy_J_per_m2": 1.52, "ionisation_energy_eV": 3.79, "electron_affinity_eV": -0.5, "ionisation_energy_hse06_eV": 4.3, "electron_affinity_hse06_eV": -0.77, "gap_at_face_eV": 2.7, "empty_surface_states_below_conduction_bottom_eV": 1.59, "tensile_surface_stress_averaged_over_directions_N_per_m": 2.0, "outer_atoms_move_out_from_slab_middle_A": {"Mg": -0.11}}, "structure": {"cell": {"a": 9.724, "b": 5.653, "c": 4.707}, "sites": [["Mg", "8b", 0.1633, 0.1662, 0], ["P", "4a", 0, 0.338, 0.4778], ["N", "4a", 0, 0.3901, 0.1233], ["N", "8b", 0.1405, 0.1969, 0.5496]], "relaxed_in": "r²SCAN", "starting_structure": "a calculated one from the Materials Project", "slab": {"atoms": 60, "thickness_A": 24.3, "surface_cell": {"a": 4.71, "b": 5.65, "gamma": 90.0}}}, "ground_state": {"method": "r²SCAN", "program": "dft", "energy_above_hull_meV_per_atom": 0, "magnetic_order": "none"}, "run_times": {"this_property": ["The learned potential PET-OMat, first guess at the structure, which DFT may not use (12 atoms): 11 s on 4 vCPUs (AMD EPYC).", "The learned potential PET-OMat, screening and relaxations of candidate slabs, 4 runs (at most 128 atoms): from 88 s (1 face) to 6.7 min (13 faces) on 16 vCPUs (Intel Xeon), summing to 12 min.", "r²SCAN relaxation in a fixed cell, 6 runs (cell with vacuum): from 51 s (36 atoms, 12 k-points, 4 steps) to 6.9 min (72 atoms, 8 k-points, 5 steps) on 16 vCPUs, summing to 16 min.", "r²SCAN single point, 8 runs: from 8 s (12 atoms, 96 k-points) to 1.7 min (36 atoms, 20 k-points, cell with vacuum) on 4 vCPUs, summing to 5.1 min.", "r²SCAN single point, 8 runs: from 7 s (12 atoms, 1,400 k-points) to 10 min (60 atoms, 16 k-points, cell with vacuum) on 16 vCPUs, summing to 19 min.", "r²SCAN single point with band energies, 3 runs (cell with vacuum): from 76 s (72 atoms, 15 k-points, bands at 18 k-points) to 2.9 min (60 atoms, 20 k-points, bands at 28 k-points) on 16 vCPUs, summing to 6.2 min.", "r²SCAN single point with band energies, 2 runs (12 atoms, bands at 1 k-point): 5 s (48 k-points) and 7 s (75 k-points) on 4 vCPUs (Intel Xeon).", "HSE06 single point with band energies (12 atoms, 48 k-points, bands at 5 k-points): 38 s on 16 vCPUs (Intel Xeon).", "HSE06 single point, 3 runs (cell with vacuum): from 60 s to 3.4 min (both of those: 36 atoms, 9 k-points) on 16 vCPUs (AMD EPYC), summing to 7.3 min.", "Together these used 17 vCPU-hours.", "These runs were for 4 cuts of its faces together."]}}